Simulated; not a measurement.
{"formula": "CaPtTeO6", "space_group": "P-31c", "property": "band gap under pressure", "method": {"name": "r²SCAN, from cells of slightly less and more volume with the shape and atoms relaxed, at 0 K", "program": "dft", "known_error": "In our tests of r²SCAN on nine mostly stiff crystals without moments, the gap's dE/d ln V was on average 1.0 eV from the measured one and its dE/dP 7 meV per GPa, though a soft crystal's error per GPa can be many times that."}, "notes": ["The slopes leave out spin–orbit coupling, which can change them.", "The remaining notes are on the crystal's structure and ground state.", "In our tests on compounds of Rh, Ir, Pd, Pt or Au with oxygen or a halogen, the gap in r²SCAN was typically 30 to 50% narrower than HSE06's, which may itself be too wide."], "values": {"gap_slope_with_pressure_meV_per_GPa": 17.5, "gap_slope_with_log_volume_eV": -1.79, "least_direct_gap_slope_with_log_volume_eV": -1.86, "hydrostatic_bulk_modulus_GPa": 102}, "structure": {"cell": {"a": 5.205, "c": 10.028}, "sites": [["Ca", "2b", 0, 0, 0], ["Pt", "2c", "1/3", "2/3", 0.25], ["Te", "2d", "2/3", "1/3", 0.25], ["O", "12i", 0.0099, 0.3678, 0.6433]], "relaxed_in": "r²SCAN", "starting_structure": "a calculated one from the Alexandria database"}, "ground_state": {"method": "r²SCAN", "program": "dft", "energy_above_hull_meV_per_atom": 0, "band_gap_eV": 2.83, "band_gap_with_spin_orbit_eV": 2.76, "magnetic_order": "none"}, "notes_on_the_results": {"notes": ["With 2% less and more volume (steps of 0.02 in ln V), and the shape and atoms relaxed, the pressure changes by +2.14 and −1.95 GPa, which is a bulk modulus of 102 GPa. Each 1% of volume changes a by 0.14% and c by 0.72%.", "The r²SCAN gap changes by +36 meV when squeezed and by −36 meV when stretched, so dE/d ln V is −1.79 eV and dE/dP is 17.5 meV per GPa.", "The least direct gap changes by +37 meV when squeezed and by −37 meV when stretched, so its dE/d ln V is −1.86 eV and its dE/dP is 18.2 meV per GPa."]}, "run_times": {"this_property": ["r²SCAN relaxation in a fixed cell, 5 runs (18 atoms, 196 k-points): from 7 s (1 step) to 14 s (3 steps) on 16 vCPUs (Intel Xeon), summing to 51 s.", "r²SCAN single point with band energies, 3 runs (18 atoms, 48 k-points): from 9 s (bands at 33 k-points) to 9 s (bands at 35 k-points) on 4 vCPUs (AMD EPYC), summing to 27 s.", "Together these used 15 vCPU-minutes."]}}